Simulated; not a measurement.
{"material": "amorphous SiO₂/largely crystalline HfO₂ with an oxide layer of Sc, at 3.6×10¹⁴ cations/cm²", "family": "thinner and thicker dipole layers between amorphous silica and largely crystalline hafnia", "design": {"dopant": "Sc", "codopant": null, "share": 50, "cations": 4}, "added_cations_1e14_per_cm2": {"Sc": 3.63}, "method": "Learned potentials made this structure. NEP89 quenched the two films, and PET-MAD relaxed them, and then, with every mass set to 25 u, melted the middle of the stack at 5000 K, held it at 3200 K for 4.5 ps, cooled it to 1400 K in 9 ps and then to 100 K, and relaxed it. r²SCAN at 500 eV (PAW, Γ point, dipole correction) then relaxed it for up to 12 steps, towards 0.12 eV/Å. Atoms tagged 0 stayed where the potentials put them, and those tagged 2 moved as one body. The undoped stacks' and crystalline oxides' values were calculated beforehand in the DFT code, with the same PAW files. A threshold shift is the vacuum step of a blank, which is the same stack with a layer of HfO₂, less this stack's. The blank's layer has as many cations as this one. What HSE06 adds to the blank is taken from a blank with eight. No cell was tested for whether bonds still join the silica to the hafnia.", "check_against_measurements": "At this dose the method failed its check. With La, Al and Y, mean shifts from the blank were 0.165 V off, where predicting no shift gives 0.166, though the three came out in the measured order. From the stack with no layer, which wasn't the check's zero, they were 0.05 V off. The measured values were interpolated or scaled from other doses, and the other elements and quantities are unchecked at this one. Measured with Sc alone, in other stacks: −0.05 V for a whole film of its oxide, with fixed charge taken out (Adachi et al., ECS Transactions 11(4), 157, 2007).", "limits": "There is no silicon channel, gate metal or fixed charge, and the layer was put at the interface by hand. The potentials have no explicit long-range electrostatics. PET-MAD's energies favour large dipoles more than r²SCAN's do, so it probably exaggerates differences between layers. The slab's free faces can set its gap. The melt's height is fixed by an assumed volume for each oxide, which the added thickness mostly repeats.", "note": "This is one small glass. Its step scatters from glass to glass by 0.6 to 1.2 V, depending on the layer, so only the mean of many is a prediction. A state's shares are as the DFT code divides it among the atoms, and another division would give other shares.", "zero_of_the_shifts": "The blank only adds HfO₂ to HfO₂, which should shift nothing, yet its vacuum step lies 0.21 ± 0.05 V from that of the stack with no layer, for an unknown cause. So the zero of these shifts is unsure by about that much, and those from the blank were mostly more negative than the measured ones. This layer's mean shift is negative from the blank and positive from the stack with no layer, so the calculation doesn't show which way it moves a threshold.", "threshold_shift_of_all_cells_V": {"mean": -0.007, "standard_error": 0.067, "cells": 128, "mean_from_the_stack_with_no_layer": 0.206}, "r2SCAN": {"vacuum_step_hafnia_less_silica_eV": -0.802, "slab_gap_eV": 3.598, "highest_filled_state_shares": {"Si": 0.0, "O": 0.95, "Hf": 0.05, "Sc": 0.0}, "lowest_empty_state_shares": {"Si": 0.43, "O": 0.52, "Hf": 0.0, "Sc": 0.05}, "threshold_shift_V": -0.854, "largest_force_left_eV_per_angstrom": 0.059, "dopants": {"Sc": {"effective_coordination_number": 4.8, "oxygen_bond_angstrom": 2.059, "share_of_its_oxygens_on_Si": 0.41, "share_of_its_oxygens_on_Hf": 0.65}}, "Si_O_Si_bridges": 42, "oxygens_on_one_Si": 11, "O_O_bonds": 0}, "structure_from_the_learned_potentials": {"cell_angstrom": [10.5, 10.5, 27.0], "elements": "Si O O Si O O Si O O O O O O O O O O O Si Si O Si O O O O Si Si O O Si O O Si Si O Si O Si Si O O O O Si Si O O O O O O O Si Si O O O Si Si Si O O Si O O O Si O O O Si O O O O Hf O O O O Hf O O O O Hf O O O O O O Hf O Hf O O Hf O O O O Hf Hf Hf Hf Hf O Hf Hf Hf Hf O Hf Hf Hf O Hf O O O O Hf O Hf O O O O O O O O O O Hf O O Hf O Hf O O O Sc O Sc Sc O O Sc O O", "tags": "0010011010001101100100001001101110110010011110000110110111001001011101011112112111121122221212222122122211212111212211221112211122121222112221121111111111", "positions_angstrom": [[9.808, 4.388, 5.833], [6.827, 3.411, 7.627], [6.42, 5.719, 18.226], [0.954, 9.727, 6.28], [6.502, 7.398, 5.284], [3.794, 8.178, 9.555], [2.956, 4.335, 9.033], [2.878, 5.903, 8.189], [8.394, 7.94, 9.573], [0.759, 0.532, 5.295], [5.803, 4.938, 5.836], [9.678, 7.114, 7.288], [7.305, 9.613, 11.359], [4.027, 1.987, 12.316], [9.866, 4.404, 7.448], [2.02, 5.751, 12.004], [1.789, 9.032, 11.945], [4.779, 7.23, 7.122], [6.358, 0.833, 6.268], [0.168, 8.664, 12.099], [8.28, 4.0, 5.439], [10.03, 7.358, 5.725], [0.396, 3.266, 5.34], [7.738, 0.859, 7.167], [4.366, 6.506, 12.917], [0.888, 8.255, 5.599], [6.811, 3.658, 6.03], [8.491, 9.434, 10.29], [4.733, 9.772, 11.84], [4.859, 0.7, 6.985], [0.027, 4.128, 8.946], [5.938, 2.816, 14.811], [7.958, 4.374, 11.03], [3.263, 0.778, 7.419], [5.805, 3.621, 8.888], [3.31, 3.986, 10.6], [3.914, 7.117, 8.465], [10.159, 9.804, 7.302], [6.538, 5.064, 11.171], [6.037, 6.415, 6.48], [4.265, 3.652, 8.446], [10.27, 4.429, 12.228], [5.647, 2.553, 10.122], [1.561, 3.676, 8.625], [5.926, 6.75, 13.278], [0.844, 1.93, 6.145], [7.196, 6.24, 7.638], [6.655, 10.052, 5.287], [10.175, 5.834, 5.159], [8.69, 2.362, 12.61], [0.271, 5.485, 9.872], [2.39, 1.992, 6.708], [10.318, 7.104, 11.886], [4.547, 3.095, 11.296], [7.415, 8.677, 5.682], [10.427, 9.099, 13.655], [9.811, 3.075, 9.993], [3.212, 0.646, 9.049], [9.21, 0.554, 7.814], [8.287, 7.394, 8.057], [9.176, 3.432, 11.518], [6.299, 2.237, 5.424], [8.869, 8.301, 5.037], [2.95, 5.862, 13.349], [10.222, 1.77, 7.345], [4.791, 0.633, 16.318], [5.505, 4.176, 12.059], [6.176, 9.642, 12.537], [7.6, 8.695, 7.324], [8.698, 0.195, 9.298], [2.43, 9.941, 6.948], [0.488, 5.682, 11.5], [6.404, 8.212, 18.139], [1.1, 0.529, 16.432], [4.623, 5.417, 16.411], [6.392, 9.227, 21.951], [2.647, 4.629, 16.292], [2.835, 5.697, 18.248], [2.894, 9.229, 21.953], [8.158, 0.592, 16.07], [2.978, 4.553, 14.29], [1.874, 8.89, 14.105], [6.365, 0.406, 13.595], [4.639, 6.824, 19.949], [9.731, 0.406, 18.234], [4.701, 8.523, 16.339], [4.637, 2.826, 21.525], [9.89, 6.788, 21.91], [1.14, 9.548, 20.14], [2.89, 3.974, 21.963], [8.229, 5.698, 16.365], [6.388, 1.533, 21.896], [6.369, 3.021, 17.645], [2.891, 0.164, 20.42], [1.133, 1.578, 19.94], [6.392, 0.164, 20.423], [4.636, 1.573, 19.939], [1.029, 5.846, 16.321], [9.892, 0.168, 20.426], [9.892, 9.231, 21.958], [9.903, 5.736, 18.35], [4.642, 9.546, 20.134], [8.141, 1.577, 19.944], [4.642, 8.08, 21.53], [1.177, 7.111, 17.85], [8.167, 1.901, 17.711], [1.138, 2.826, 21.53], [3.026, 9.802, 16.72], [6.385, 3.975, 21.953], [1.175, 1.979, 17.745], [8.162, 7.04, 17.837], [6.536, 4.582, 16.046], [8.143, 8.08, 21.53], [8.321, 3.198, 15.918], [6.389, 5.414, 20.429], [2.889, 5.415, 20.435], [4.672, 6.946, 17.806], [3.152, 2.976, 17.488], [1.141, 8.082, 21.535], [9.889, 1.535, 21.901], [9.978, 8.257, 17.994], [2.903, 8.234, 18.043], [2.957, 0.54, 18.308], [9.891, 5.418, 20.436], [8.144, 6.826, 19.948], [6.428, 9.587, 16.696], [8.15, 8.568, 16.325], [6.487, 0.438, 18.266], [8.141, 4.3, 20.143], [8.145, 9.549, 20.138], [6.232, 8.341, 13.53], [2.891, 6.787, 21.906], [1.255, 8.652, 16.1], [2.886, 1.533, 21.891], [1.14, 4.301, 20.148], [6.394, 6.784, 21.901], [9.9, 9.716, 16.625], [2.326, 7.052, 14.244], [4.636, 4.297, 20.138], [8.139, 2.828, 21.53], [9.888, 3.977, 21.962], [4.765, 1.878, 17.903], [9.849, 2.951, 18.074], [1.137, 6.829, 19.952], [6.676, 6.511, 11.83], [4.632, 1.358, 14.134], [3.146, 10.292, 14.611], [3.295, 9.872, 10.59], [9.898, 4.491, 16.687], [6.451, 5.776, 14.421], [9.897, 9.546, 11.049], [7.726, 1.957, 14.356], [1.049, 3.322, 16.242], [5.962, 5.108, 9.62]]}, "structure_after_r2SCAN": {"cell_angstrom": [10.5, 10.5, 27.0], "elements": "Si O O Si O O Si O O O O O O O O O O O Si Si O Si O O O O Si Si O O Si O O Si Si O Si O Si Si O O O O Si Si O O O O O O O Si Si O O O Si Si Si O O Si O O O Si O O O Si O O O O Hf O O O O Hf O O O O Hf O O O O O O Hf O Hf O O Hf O O O O Hf Hf Hf Hf Hf O Hf Hf Hf Hf O Hf Hf Hf O Hf O O O O Hf O Hf O O O O O O O O O O Hf O O Hf O Hf O O O Sc O Sc Sc O O Sc O O", "tags": "0010011010001101100100001001101110110010011110000110110111001001011101011112112111121122221212222122122211212111212211221112211122121222112221121111111111", "positions_angstrom": [[9.808, 4.388, 5.833], [6.827, 3.411, 7.627], [6.691, 6.215, 17.956], [0.954, 9.727, 6.28], [6.502, 7.398, 5.284], [3.829, 8.208, 9.53], [2.982, 4.378, 9.027], [2.878, 5.903, 8.189], [8.434, 7.99, 9.555], [0.759, 0.532, 5.295], [5.803, 4.938, 5.836], [9.678, 7.114, 7.288], [7.456, 9.759, 11.368], [4.09, 2.204, 12.297], [9.866, 4.404, 7.448], [2.119, 6.014, 11.851], [1.916, 9.177, 11.811], [4.779, 7.23, 7.122], [6.358, 0.833, 6.268], [0.299, 8.82, 12.025], [8.28, 4.0, 5.439], [10.03, 7.358, 5.725], [0.396, 3.266, 5.34], [7.738, 0.859, 7.167], [4.539, 6.752, 12.581], [0.888, 8.255, 5.599], [6.811, 3.658, 6.03], [8.573, 9.483, 10.265], [4.884, 10.017, 11.74], [4.859, 0.7, 6.985], [0.086, 4.216, 8.917], [6.095, 3.149, 14.746], [8.069, 4.55, 10.892], [3.263, 0.778, 7.419], [5.811, 3.665, 8.871], [3.375, 4.15, 10.598], [3.914, 7.117, 8.465], [10.159, 9.804, 7.302], [6.643, 5.229, 11.05], [6.037, 6.415, 6.48], [4.265, 3.652, 8.446], [10.373, 4.606, 12.139], [5.701, 2.648, 10.135], [1.597, 3.703, 8.622], [6.08, 6.989, 13.043], [0.844, 1.93, 6.145], [7.196, 6.24, 7.638], [6.655, 10.052, 5.287], [10.175, 5.834, 5.159], [8.794, 2.546, 12.506], [0.333, 5.611, 9.788], [2.39, 1.992, 6.708], [10.404, 7.265, 11.855], [4.632, 3.283, 11.284], [7.415, 8.677, 5.682], [10.611, 9.361, 13.545], [9.896, 3.166, 9.956], [3.226, 0.708, 9.033], [9.21, 0.554, 7.814], [8.287, 7.394, 8.057], [9.274, 3.611, 11.432], [6.299, 2.237, 5.424], [8.869, 8.301, 5.037], [3.138, 6.167, 13.122], [10.222, 1.77, 7.345], [4.991, 1.043, 16.13], [5.642, 4.357, 11.989], [6.296, 9.888, 12.495], [7.6, 8.695, 7.324], [8.694, 0.258, 9.289], [2.43, 9.941, 6.948], [0.575, 5.864, 11.41], [6.672, 8.703, 17.886], [1.362, 0.973, 16.181], [4.873, 5.894, 16.18], [6.669, 9.767, 21.69], [2.907, 5.091, 16.058], [3.091, 6.2, 17.986], [3.171, 9.77, 21.691], [8.399, 1.044, 15.868], [3.214, 4.874, 14.068], [2.098, 9.213, 13.947], [6.5, 0.636, 13.563], [4.916, 7.364, 19.687], [10.02, 0.929, 17.97], [4.951, 8.975, 16.104], [4.914, 3.366, 21.263], [10.168, 7.328, 21.648], [1.418, 10.089, 19.878], [3.168, 4.515, 21.701], [8.476, 6.175, 16.107], [6.665, 2.073, 21.634], [6.639, 3.516, 17.487], [3.168, 0.704, 20.158], [1.41, 2.118, 19.678], [6.67, 0.704, 20.161], [4.914, 2.114, 19.678], [1.283, 6.301, 16.071], [10.169, 0.708, 20.164], [10.169, 9.772, 21.696], [10.171, 6.251, 18.079], [4.919, 10.087, 19.872], [8.418, 2.117, 19.682], [4.92, 8.62, 21.268], [1.424, 7.583, 17.594], [8.438, 2.399, 17.499], [1.415, 3.366, 21.268], [3.271, 10.252, 16.523], [6.663, 4.515, 21.691], [1.425, 2.442, 17.488], [8.431, 7.535, 17.569], [6.787, 5.032, 15.896], [8.421, 8.62, 21.269], [8.544, 3.648, 15.705], [6.666, 5.955, 20.167], [3.166, 5.956, 20.174], [4.926, 7.439, 17.551], [3.419, 3.464, 17.246], [1.418, 8.622, 21.273], [10.166, 2.076, 21.639], [10.228, 8.765, 17.761], [3.159, 8.724, 17.838], [3.204, 1.054, 18.062], [10.168, 5.958, 20.174], [8.421, 7.366, 19.686], [6.68, 10.055, 16.451], [8.406, 9.035, 16.064], [6.747, 0.939, 18.007], [8.419, 4.84, 19.881], [8.422, 10.089, 19.876], [6.336, 8.55, 13.42], [3.168, 7.327, 21.644], [1.507, 9.059, 15.907], [3.164, 2.073, 21.629], [1.417, 4.842, 19.886], [6.671, 7.325, 21.639], [10.152, 10.186, 16.384], [2.641, 7.392, 14.059], [4.913, 4.838, 19.876], [8.416, 3.369, 21.268], [10.165, 4.517, 21.7], [5.029, 2.372, 17.655], [10.114, 3.462, 17.835], [1.414, 7.369, 19.69], [6.833, 6.715, 11.607], [4.793, 1.692, 14.071], [3.349, 10.639, 14.406], [3.411, 9.944, 10.531], [10.156, 4.965, 16.426], [6.642, 6.002, 14.149], [10.032, 9.622, 10.911], [7.866, 2.318, 14.262], [1.306, 3.776, 16.001], [5.964, 5.18, 9.542]]}, "run_times": ["melt and quench of 2 cells with the learned potential PET-MAD, 64 runs (154 atoms): 1,883 to 4,346 s each on 4 vCPUs (AMD EPYC, Intel Xeon).", "r²SCAN relaxation, 128 runs (154 atoms): 101 to 874 s each on 16 vCPUs (AMD EPYC, Intel Xeon).", "HSE06 single point, 4 runs (154 atoms): 328 to 434 s each on 16 vCPUs (AMD EPYC)."]}